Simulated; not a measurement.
{"formula": "Sc3FeAl3Si2", "space_group": "P-62m", "property": "electron–phonon coupling and superconductivity", "method": {"name": "An attempt at harmonic phonons and their coupling to the electrons by linear response in r²SCAN, without spin–orbit coupling, and then at the isotropic Eliashberg equations, with an assumed μ* of 0.13, the conventional value (arXiv:cond-mat/9604124), which we take at the phonons' root mean square energy", "program": "dft", "known_error": "In our tests on 39 superconductors it gave 0.3 to 5.5 times the measured transition temperature, and typically 1.3 times, on 20 its λ was typically 1.5 times the value inferred from experiment, and a few metals that hardly superconduct, or don't, got transitions of up to 12 K."}, "notes": ["The remaining notes are on the crystal's structure and ground state.", "r²SCAN can give a metal moments that are too large, or that the real one lacks, and can choose the wrong order."], "caution": "Some of these results are doubtful; see the notes after them.", "values": {"electron_phonon_coupling_lambda": null, "superconducting_temperature_K": null}, "structure": {"cell": {"a": 6.581, "c": 3.992}, "sites": [["Sc", "3f", 0.4143, 0, 0], ["Fe", "1a", 0, 0, 0], ["Al", "3g", 0.7647, 0, 0.5], ["Si", "2d", "1/3", "2/3", 0.5]], "relaxed_in": "r²SCAN", "starting_structure": "a calculated one from the Open Quantum Materials Database"}, "ground_state": {"method": "r²SCAN", "program": "dft", "energy_above_hull_meV_per_atom": 0, "magnetic_order": "antiferromagnetic"}, "notes_on_the_results": {"notes": ["No value is given. The ground state has moments, which a run in PBEsol didn't keep, and this calculation is of the crystal without them.", "The run's numbers follow all the same. They may be far off.", "The DFT code relaxed the crystal again in r²SCAN, where its volume is 0.7% smaller. Linear response gave its harmonic phonons and their coupling to the electrons, on a mesh that stands for a supercell 12 Å wide. The electrons' smearing of 0.4 eV, with which the phonons were calculated, can hide a weak charge-density wave. For the sums over the Fermi surface, the phonons and their coupling were interpolated onto a much denser mesh.", "Coupling: λ = 0.17, with 0.25 states per eV per atom at r²SCAN's Fermi level. The phonons that couple have a logarithmic mean of 24.7 meV and a root mean square of 28.9 meV, so λ⟨ω²⟩ = 144 meV². That product goes inversely as the mass of the atoms that move, so it weighs light atoms most, and compares the strength of scattering only between crystals of like masses. The highest phonon is 51.3 meV.", "Phonons under 24.8 meV give half of λ. By wavevector, the 13% of the zone that couples most strongly gives half. The three lowest of the 27 branches give 21%. By the atoms that move, Sc gives 0.07, Fe gives 0.03, Al gives 0.04 and Si gives 0.03.", "Transition: the isotropic Eliashberg equations give none down to 0.1 K with an assumed repulsion of μ* = 0.13, or even 0.10.", "The coupling makes the electrons 1 + λ = 1.17 times as heavy, and with that their heat capacity over the temperature is γ = 6.27 mJ/(mol K²) per formula unit. The bands alone give a plasma energy of E = 1.7 eV and a Fermi speed of v = 0.26 × 10⁶ m/s, in the mean over directions. With no isotropic transition, no gap, penetration depth or coherence length is given.", "With an eighth of the points on the mesh for the Fermi surface, λ comes out 1% lower. The full mesh's density of states is within 3% of the converged one. The phonons' own mesh wasn't refined. At q = (0, 0, 0.5) and q = (0.5, 0, 0.5) in the reciprocal axes of the cell that is given, where a distortion would double the primitive cell, the phonons are merely interpolated, so an instability there could be missed."]}, "run_times": {"this_property": ["r²SCAN single point, 2 runs (9 atoms): 8 s (96 k-points) and 19 s (832 k-points) on 4 vCPUs (Intel Xeon).", "r²SCAN relaxation (9 atoms, 360 k-points, 6 steps): 27 s on 4 vCPUs (Intel Xeon).", "r²SCAN DFPT electron–phonon coupling with its ground state, Boltzmann resistivity and Eliashberg equations (9 atoms, 324 k-points, 12-point q-mesh, 6,144-point fine k- and q-mesh): 8.0 min on 60 vCPUs (Intel Xeon).", "Together these used 8.1 vCPU-hours."]}}